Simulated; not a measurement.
{"formula": "FeRh2Zn", "space_group": "P4/mmm", "property": "electric field gradients and quadrupole couplings", "method": {"name": "r²SCAN", "program": "dft", "known_error": "In our tests on 74 crystals, none a known magnet or with a U, 83 quadrupole couplings lay typically 10% from the measured ones, but small ones can be far off, and in four salts with nearly degenerate d orbitals Fe's Mössbauer splittings were mostly 1.6 to 3 times too large."}, "notes": ["The gradients are for atoms at rest. Vzz is the tensor's principal value of largest size. A coupling is the size of eQVzz/h, for the isotope's tabulated quadrupole moment Q (Stone, IAEA, INDC(NDS)-0833, 2021).", "The gradients are those of the magnetic state, whose order, uneven filling of the orbitals or slight distortion can give a site a gradient or an asymmetry that the structure's symmetry forbids. Where it makes a site's atoms differ, the largest is given. An NQR line leaves out the hyperfine field of that order, which would split it.", "The remaining notes are on the crystal's structure and ground state.", "r²SCAN can give a metal moments that are too large, or that the real one lacks, and can choose the wrong order."], "caution": "Some of these results are doubtful; see the notes after them.", "values": {"sites": {"Fe": {"Vzz_1e21_V_per_m2": 2.01, "asymmetry": 0.0}, "Rh": {"Vzz_1e21_V_per_m2": -2.11, "asymmetry": 0.0}, "Zn": {"Vzz_1e21_V_per_m2": -0.24, "asymmetry": 0.0, "Vzz_axis": "along c", "isotope": "67Zn", "quadrupole_coupling_size_MHz": 0.719, "highest_NQR_line_MHz": 0.216}}}, "structure": {"cell": {"a": 2.993, "c": 5.946}, "sites": [["Fe", "1a", 0, 0, 0], ["Rh", "2h", 0.5, 0.5, 0.2459], ["Zn", "1b", 0, 0, 0.5]], "relaxed_in": "r²SCAN", "starting_structure": "a calculated one from the Open Quantum Materials Database"}, "ground_state": {"method": "r²SCAN", "program": "dft", "energy_above_hull_meV_per_atom": 0, "magnetic_order": "ferromagnetic"}, "notes_on_the_results": {"notes": ["At Fe and Rh, a coarser mesh of k-points may change the gradient by up to a quarter, or by 0.04 × 10²¹ V/m² where it is small."]}, "run_times": {"this_property": ["r²SCAN single point with electric field gradients, 2 runs (4 atoms, spin-polarised): 36 s (7,200 k-points) and 78 s (18,772 k-points) on 16 vCPUs (AMD EPYC)."]}}